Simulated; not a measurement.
{"material": "amorphous Ta₅₅Hf₂₇Zr₁₀Nb₈ oxide", "nominal_atomic_percent": {"Hf": 8.14, "Nb": 2.41, "O": 69.83, "Ta": 16.59, "Zr": 3.02}, "how_its_cells_were_made": "The learned potential PET-MAD-S 1.6 cooled 6 melts of about 98 atoms (starting temperature 4000 to 4500 K) at 89 to 99 K/ps, with its pressure corrected to DFT's, to 45% of their starting temperature, and then to 300 K in a few ps. VASP, in r²SCAN+rVV10 without spin, then relaxed each glass's atoms and volume at 0 K. Springs kept the hot anions from pairing. So fast a quench leaves more disorder than a real glass has, and the composition may really crystallise or unmix.", "cells": 6, "density": {"method": "The volume that VASP's r²SCAN+rVV10 gave after the learned potential's quench.", "known_error": "It was 4% from the measured density (root mean square) in 45 oxide glasses and dense films.", "g_per_cm3": 7.45}, "thermal_conductivity": {"method": "Calculated by the harmonic theory of Allen and Feldman, in r²SCAN+rVV10 without spin, by our plane-wave PAW DFT code. That relaxed each cell's atoms again at its volume, to 0.003 eV/Å, and found its force constants by perturbation theory, at 500 eV and Γ. They were interpolated to 4×4×4 wavevectors, with the long-ranged forces of the Born charges. A mode's diffusivity sums its couplings to the others by the heat flux, and we gave that sum's delta function a Gaussian's standard deviation of 1.1 to 1.2 meV, which is four spacings of the lower half of the modes. The modes have Bose–Einstein statistics, and the structure is frozen at every temperature. Anharmonicity, the long free paths of sound waves, any electrons' heat and a film's interfaces are left out.", "known_error": "It usually reads low, and it failed its check on films. For about 55 bulk oxide glasses at room temperature, it gave a median 0.8 of the measured value, and 0.65 to 1.1 for eight in ten. About a quarter of those were measured as diffusivities, which we multiplied by our own heat capacities. For 19 oxide and nitride films the median was 0.8 too, but that range was 0.5 to 1.6, and it predicted the changes between one laboratory's films no better than assuming none. In–Zn and In–Ga–Zn oxides read 0.45 to 0.75, and no oxide of Hf or Zr could be checked. Other temperatures are nearly unchecked, and the cold values can be much lower still, as Si₃N₄'s was at 100 K.", "numerical_tests": "In tests on three to fourteen oxide cells each, other k-points, a higher cutoff or HSE06 moved the value at 300 K by under 2%. Twice the atoms moved Al₂O₃'s by 2%, and SiO₂'s by −1 ± 8%. VASP's force constants, with our own sum, agreed within 3% in two cells.", "cautions": ["Some of these results are doubtful; see the notes after them."], "at_300_k_w_per_m_k": 0.714, "its_standard_error_over_the_cells": 0.01, "by_cell_at_300_k_w_per_m_k": {"1": 0.697, "2": 0.694, "3": 0.752, "4": 0.735, "5": 0.691, "6": 0.715}, "thermal_diffusivity_at_300_k_mm2_per_s": 0.314, "by_temperature_w_per_m_k": {"100 K": 0.365, "150 K": 0.494, "200 K": 0.59, "250 K": 0.661, "300 K": 0.714, "400 K": 0.784, "500 K": 0.824, "600 K": 0.85}, "notes_on_the_results": {"cautions": ["In cell 2, some interpolated modes away from Γ are imaginary, and are left out."]}}, "minimum_thermal_conductivity": {"method": "Cahill and Pohl's formula, for comparison, with the speeds of sound from Voigt's averages of VASP's r²SCAN+rVV10 elastic constants. For those a learned potential proposed how the ions follow a strain.", "known_error": "For about 75 oxides and nitrides, the value at 300 K was a median 1.0 times the measured one, and 0.7 to 1.6 for eight in ten. Such cells' Young's moduli average about a fifth under the measured ones, so the speeds are probably a tenth low.", "longitudinal_and_transverse_speeds_km_per_s": [4.18, 2.29], "at_300_k_w_per_m_k": 0.79, "at_high_temperature_w_per_m_k": 0.86}, "thermodynamics": {"method": "Our harmonic sums over the same r²SCAN+rVV10 modes of our DFT code, at constant volume.", "known_error": "They weren't checked against measurements. They leave out anharmonicity, expansion, the glass transition and the configurational entropy.", "heat_capacity_j_per_g_k": {"100 K": 0.131, "150 K": 0.193, "200 K": 0.241, "250 K": 0.278, "300 K": 0.305, "400 K": 0.341, "500 K": 0.362, "600 K": 0.375}, "vibrational_entropy_at_300_k_j_per_k_and_mole_of_atoms": 20.3, "zero_point_energy_mev_per_atom": 70.5}, "vibrations": {"method": "Our sums over the same harmonic r²SCAN+rVV10 modes and Allen–Feldman diffusivities of our DFT code, with the cells pooled. A participation ratio is 1 where all atoms share a mode's energy equally.", "known_error": "They weren't checked against measurements. In four cells of various glasses, VASP's wavenumbers agreed within about 5 cm⁻¹ (root mean square). So small a cell describes the lowest band poorly, and overstates a localised mode's participation ratio.", "columns": ["per cent of the modes", "their mean diffusivity in mm²/s", "per cent of the conductivity at 300 K", "their mean participation ratio at Γ", "per cent of the infrared intensity at Γ, by the Born charges of every cell"], "by_wavenumber_per_cm": {"0 to 100": [10.7, 0.517, 23.4, 0.25, 0.7], "100 to 200": [18.1, 0.334, 24.8, 0.34, 3.9], "200 to 300": [16.2, 0.275, 16.9, 0.39, 13.6], "300 to 400": [13.4, 0.269, 12.3, 0.35, 16.0], "400 to 500": [12.7, 0.238, 9.0, 0.29, 16.5], "500 to 600": [8.7, 0.226, 4.9, 0.21, 15.8], "600 to 700": [8.4, 0.25, 4.2, 0.22, 20.1], "700 to 800": [4.3, 0.299, 2.0, 0.2, 6.3], "800 to 900": [4.6, 0.346, 2.0, 0.21, 5.1], "900 to 1000": [2.9, 0.14, 0.4, 0.1, 1.8], "1000 to 1100": [0.1, 0.07, 0.0, 0.04, 0.0]}}, "dielectric_response": {"method": "Perturbation theory in r²SCAN+rVV10 by our DFT code, on a shifted 2×2×2 mesh, with the ions' part from the harmonic modes at Γ. One soft mode can dominate that part in a cell, so these are medians over every cell.", "known_error": "These weren't themselves checked against measurements. In 356 oxide cells both constants were a median 2% above those of a method in VASP, whose static constant erred by about 25% against measured oxides. That one was 1.6 to 1.8 times too high for five of nine films with much La or Zr, and only 0.4 to 0.6 of the four highest measured constants, those of Nb₂O₅, SrTa₂O₆, LaLuO₃ and a bismuth borate.", "electronic_dielectric_constant": 4.31, "static_dielectric_constant": 18.6, "mean_born_charges_e": {"Hf": 5.26, "Nb": 6.35, "O": -2.46, "Ta": 5.91, "Zr": 5.36}}, "run_times": ["r²SCAN+rVV10 relaxation, perturbation theory with a field and Allen–Feldman sums in our DFT code, 6 runs (96 to 103 atoms): 545 to 784 s each on 16 vCPUs (AMD EPYC)."]}